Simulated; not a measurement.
{"formula": "TiAgAl2", "space_group": "P4/mmm", "property": "orbital make-up of the electronic states", "method": {"name": "r²SCAN, with Löwdin's projections of the states", "program": "our DFT code", "known_error": "In our tests on 61 crystals, our DFT code and VASP agreed within 0.05 eV on a centre and 1 point on a share nine times in ten, but another choice of orbitals often changes a share by 10 to 60% of itself, and typically moves a centre by 0.1 eV, or by 0.3 for an early metal's d and 0.7 for a metal's p."}, "notes": ["Our DFT code projects the states on free atoms' orbitals, made orthogonal by Löwdin's method, and our own script averages over energy, so counts and shares are approximate.", "A shell's centre is the mean energy of the middle 80% of its filled states, over all its element's atoms, and its marks are the means around their 10% and 90% points. Its count includes its share of the bonds, so a formally empty shell has one too.", "Energies are from the Fermi level, and states are counted down to −12 eV, or −17 for Ti 3d and Al 3p. A shell may have gaps between its marks, so its centre is a mean and needn't be a level. Weight in a distant band can pull a mark far out, and the centre too.", "Densities of states are of both spins, and are converged to about 5%, except beside narrow peaks and in dips. Those at the Fermi level are averaged over about 0.1 eV, so beside a steep edge they take in its tail.", "The rest of the states lies in shells that aren't named, such as most elements' outer s, or in no orbital, as between the atoms. Most metals' empty p shells aren't projected on, so their neighbours' counts and shares take in part of that weight."], "structure": {"cell": {"a": 4.086, "c": 3.821}, "sites": [["Ti", "1a", 0, 0, 0], ["Ag", "1c", 0.5, 0.5, 0], ["Al", "2e", 0, 0.5, 0.5]], "relaxed_in": "r²SCAN", "starting_structure": "a calculated one from the Alexandria database"}, "values": {"filled_shells": {"Ti 3d": {"electrons_per_atom": 3.1, "centre_eV": -1.44, "lower_mark_eV": -4.8, "upper_mark_eV": -0.2}, "Ag 4d": {"electrons_per_atom": 9.7, "centre_eV": -5.72, "lower_mark_eV": -6.5, "upper_mark_eV": -4.1}, "Al 3p": {"electrons_per_atom": 2.4, "centre_eV": -3.43, "lower_mark_eV": -7.2, "upper_mark_eV": -0.8}}, "states_at_the_fermi_level_per_eV_per_atom": 0.45, "mean_states_per_eV_per_atom_in_ranges_from_the_fermi_level": {"−1.5 to 0 eV": 0.59, "−0.3 to 0 eV": 0.52, "0 to 0.3 eV": 0.42, "0 to 1.5 eV": 0.53}, "shares_at_the_fermi_level_percent": {"Ti 3d": 67, "Al 3p": 20, "Ag 4d": 4, "the rest": 8}, "states_at_the_fermi_level_per_eV_per_atom_of_its_element": {"Ti 3d": 1.22, "Ag 4d": 0.081, "Al 3p": 0.18}}, "ground_state": {"method": "r²SCAN", "program": "our DFT code", "energy_above_hull_meV_per_atom": 53, "magnetic_order": "none"}, "notes_on_the_results": {"notes": ["Within 1.5 eV of the Fermi level the density of states, per eV and atom and averaged over about 0.1 eV, is highest (1.03) at +1.30 eV. Within 1.5 eV of the Fermi level it is lowest (0.29) at +0.75 eV."]}, "run_times": {"this_property": ["Our DFT code, r²SCAN single point with density of states (4 atoms, 9×9×9 k-mesh, 4,352-point k-mesh for the density of states): 16 s on 4 vCPUs (AMD EPYC)."]}}